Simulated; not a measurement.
{"formula": "ScFe2Si2", "space_group": "Pbcm", "property": "refractive index and optical absorption", "method": {"name": "r²SCAN by independent particles, moved to HSE06's gap, without excitons, local fields, phonons or spin–orbit coupling", "program": "dft", "known_error": "We have no test on magnets, and in our tests on 54 other crystals with direct gaps over 1.2 eV, it missed the refractive index measured below the gap by 3% on average."}, "notes": ["In a magnet one shift for all transitions is crude, and those within an ion's own shell, which colour many such crystals, are missing.", "HSE06 can open a false gap in a magnetic chalcogenide, pnictide or intermetallic compound of V, Cr, Fe, Co or Ni that is really a metal, or make a real gap far too wide: in one of our tests three times the measured one.", "The onsets share the error of HSE06's gap. In our tests on 44 magnetic insulators of 3d metals, HSE06 missed the measured gap, mostly an edge of absorption, by 0.7 eV on average, and was usually too wide.", "Coordinates of k are in the reciprocal axes of the conventional cell.", "The remaining notes are on the crystal's structure and ground state.", "r²SCAN can choose the wrong magnetic order, or give one to a crystal that really has none."], "caution": "The crystal's structure or ground state is in some doubt; see the notes after the results.", "structure": {"cell": {"a": 7.457, "b": 7.073, "c": 4.99}, "sites": [["Sc", "4d", 0.2458, 0.0954, 0.25], ["Fe", "4c", 0.6154, 0.25, 0], ["Fe", "4d", 0.114, 0.4883, 0.25], ["Si", "4c", 0.9501, 0.25, 0], ["Si", "4d", 0.4148, 0.4498, 0.25]], "relaxed_in": "r²SCAN", "starting_structure": "a measured one from the Crystallography Open Database"}, "values": {"refractive_index_at_long_wavelengths": 6.26, "electronic_permittivity": 39.2, "refractive_index_at_589_nm": 3.81, "refractive_index_at_589_nm_by_polarisation": {"along a": 3.71, "along b": 4.06, "along c": 3.67}, "birefringence_at_long_wavelengths": 0.704, "birefringence_at_589_nm": 0.388, "abbe_number": null, "onset_of_direct_absorption_at_1_per_μm_eV": 0.39, "onset_above_band_gap_eV": 0.26, "onset_of_direct_absorption_at_10_per_μm_eV": 0.59, "direct_absorption_at_589_nm_per_μm": 72, "efficiency_of_an_ideal_solar_cell_0.5_μm_thick_by_direct_absorption_percent": 0.3}, "ground_state": {"method": "r²SCAN", "program": "dft", "energy_above_hull_meV_per_atom": 0, "magnetic_order": "antiferromagnetic"}, "notes_on_the_results": {"notes": ["Every transition is moved up by 0.03 eV, which makes the least direct gap 0.37 eV, as in HSE06. The band gap in HSE06 is 0.13 eV, and without phonons nothing is absorbed between the two.", "The transition across r²SCAN's least direct gap, at a point near k = (0.14, 0.38, 0.5), is weak: its Kane energy 2|p|²/m is 0.06 eV, as a mean over polarisations (0.13 along a, 0.06 along b and 0.00 along c). No transition at that point up to 3.0 eV higher has a mean Kane energy of 1 eV.", "Some polarisation reaches 1 per μm at 0.38 eV, and at 0.47 eV all of them do, a spread of 0.09 eV. By axis, it is first reached at 0.41 eV along a, 0.47 eV along b and 0.38 eV along c.", "Up to 7 eV, the mean ε₂, smoothed, has a peak of 32 at 1.5 eV.", "Light of 589 nm lies above the direct gap, so the index there is the real part of a complex one, which we haven't tested and which can change fast with the wavelength. The mean index doesn't rise from 656 nm to 486, where it is 4.48 and 3.10, so it has no Abbe number.", "Sunlight (AM1.5G) offers 69.0 mA/cm² above the band gap of 0.13 eV, of which a film 500 nm thick on a mirror, with no reflection at its front, absorbs 67.1 by direct transitions. With only the radiative loss of a perfect absorber with that gap, a film's efficiency would be 0.3%.", "The remaining notes are on the crystal's structure and ground state.", "Calculated moments can open a gap as narrow as this crystal's in one that is really a metal, as r²SCAN's do in TaSe₂, though a real gap may also be wider."]}, "run_times": {"this_property": ["HSE06 single point with band energies, 3 runs (20 atoms, 45 k-points, spin-polarised): from 2.1 min (bands at 7 k-points) to 3.0 min (bands at 6 k-points) on 16 vCPUs, summing to 7.4 min.", "HSE06 single point (20 atoms, 45 k-points, spin-polarised): 3.2 min on 16 vCPUs (AMD EPYC).", "r²SCAN single point with independent-particle optics, 2 runs (20 atoms, 144 k-points, spin-polarised): 1.8 min (1 k-point for the optics, 84 empty bands) and 15 min (118 empty bands) on 16 vCPUs (AMD EPYC).", "Together these used 7.4 vCPU-hours."]}}